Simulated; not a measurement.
{"formula": "RbTbSe2", "space_group": "R-3m", "property": "the gap and the moments in a hybrid functional", "method": {"name": "a hybrid functional, starting from the crystal as relaxed in r²SCAN+rVV10", "program": "dft", "settings": {"hybrid": "B3LYP"}, "run_in": "B3LYP", "as_run": ["The DFT code calculated the crystal as relaxed in r²SCAN+rVV10, with no atom moved, in B3LYP, which has 20% exact exchange at every range, with parameters fitted to molecules."], "in_general": "Bands and any moments are made self-consistent in the hybrid from the ground state's magnetic order, with atoms held and without spin–orbit coupling. The less a crystal screens, the more exact exchange it needs. In our tests against 125 nonmagnetic solids' measured gaps, HSE06 was mostly nearer where PBE0 gave under 5 eV, which averaged 0.5 too wide. PBE0 was nearer above. Beyond 6.5 eV both fell short. The DFT code gives the levels and the moments, and our own scripts find the band edges among them.", "caveats": ["The 4f electrons of Tb are held in the core, so these bands lack their levels, some of which may really lie inside a gap.", "Our PAW files hold the 4f electrons of Tb in the core, as those of a trivalent ion, so its 4f moments and levels are left out unless a method treats that shell by name."]}, "notes": ["The DFT code calculated the crystal as relaxed in r²SCAN+rVV10, with no atom moved, in B3LYP, which has 20% exact exchange at every range, with parameters fitted to molecules.", "The 4f electrons of Tb are held in the core, so these bands lack their levels, some of which may really lie inside a gap."], "structure": {"cell": {"a": 4.207, "c": 23.691}, "sites": [["Rb", "3a", 0, 0, 0], ["Tb", "3b", 0, 0, 0.5], ["Se", "6c", 0, 0, 0.2327]], "relaxed_in": "r²SCAN+rVV10", "starting_structure": "a measured one from the Crystallography Open Database"}, "values": {"band_gap_by_B3LYP_in_eV": 3.12}, "notes_on_the_results": {"notes": ["Band gap (B3LYP): 3.12 eV, indirect, from Γ to the zone-boundary point k = (0, 0.5, 1). The least direct gap is 3.90 eV, at the zone-boundary point k = (0, 0.5, 1). r²SCAN+rVV10's own gap is 2.21 eV, and its least direct gap is 2.95 eV. Here k is in the reciprocal axes of the conventional cell."]}, "run_times": {"this_calculation": ["B3LYP single point with band energies (4 atoms, 100 k-points, bands at 2 k-points): 30 s on 16 vCPUs (AMD EPYC)."]}}